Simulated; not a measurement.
{"formula": "Th3Ga2", "space_group": "P4/mbm", "property": "magnetic moments under pressure", "method": {"name": "r²SCAN, from cells of slightly less and more volume with the shape and atoms relaxed, at 0 K", "program": "dft", "known_error": "In our tests of r²SCAN on three strongly magnetic metals, the net moment's fall with pressure was within 12% of the measured one in two of them, but three times too small in YFe₂, and in 29 crystals whose d ln m/d ln V was 1 or more, another meta-GGA found no magnetic order in half, and typically differed by a factor of two in the rest."}, "notes": ["The values leave out spin–orbit coupling."], "caution": "Some of these results are doubtful; see the notes after them.", "values": {"log_moment_slope_with_log_volume": null, "hydrostatic_bulk_modulus_GPa": 70.7}, "structure": {"cell": {"a": 7.97, "c": 4.284}, "sites": [["Th", "2a", 0, 0, 0], ["Th", "4h", 0.1773, 0.6773, 0.5], ["Ga", "4g", 0.3836, 0.8836, 0]], "relaxed_in": "r²SCAN", "starting_structure": "a measured one from the Crystallography Open Database"}, "ground_state": {"method": "r²SCAN", "program": "dft", "energy_above_hull_meV_per_atom": 29, "magnetic_order": "ferromagnetic", "kind_of_order_is_decided_in_this_method": false}, "notes_on_the_results": {"notes": ["With 2% less and more volume (steps of 0.02 in ln V), and the shape and atoms relaxed, in the same magnetic order, the pressure changes by +1.41 and −1.41 GPa, which is a bulk modulus of 70.7 GPa. Each 1% of volume changes a by 0.26% and c by 0.49%.", "The integral of the spin density's size, which is 0.27 μB per atom, changes by −29.08% when squeezed and by +14.04% when stretched. Those make no single slope, as where the spin state changes. The squeezed side alone gives a d ln m/d ln V of 14.54 and the stretched side 7.02, and neither counts as a result.", "Its elastic constants didn't settle whether the structure is mechanically stable, and these results are for it with its symmetry kept.", "The remaining notes are on the crystal's structure and ground state.", "Learned potentials relaxed some other structures of this formula and put them higher, and DFT didn't calculate them, so one may still be lower.", "The magnetic order is undecided, since the lowest states are too close to rank with confidence. DFT often gives a metal weak moments that the real one lacks, so this one's may not be real."]}, "run_times": {"this_property": ["r²SCAN relaxation in a fixed cell, 7 runs (10 atoms, 350 k-points, spin-polarised): from 30 s (1 step) to 66 s (3 steps) on 16 vCPUs (AMD EPYC), summing to 5.8 min."]}}